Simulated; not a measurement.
{"series": "dissociative adsorption, as the face changes (reaction: GeH₄(g) → GeH₃* + H*; crystal: InN; cover of the other sites: none)", "what_changes": "the face", "about": "These values are gathered from the members' own records, and the series may have further members that aren't given here. A pair of members is compared in the methods that have both. The methods disagree on it if two put it in opposite orders, each by more than any stated margin, and it's otherwise too close to tell if one is within that margin. Signs are counted likewise. A percentage is null where the mean size is within the margin. Agreement between methods doesn't show that they're right.", "quantities": [{"quantity": "the barrier from the lowest earlier minimum on the surface to the saddle, in eV"}, {"quantity": "the largest rise on the whole way from the reactants to the products, any desorption included, in eV"}, {"quantity": "the saddle's energy from the gas, in eV", "methods_and_checks": ["Plane-wave PAW DFT on slabs in the DFT code, with no zero-point terms. A learned potential proposed the structures, r²SCAN+rVV10 converged them, and any other method is a single point on those. This sort of step missed our check against measurements. Against 3 measured activation energies of hydrides' and HCl's sticking on Si(001) and Ge(001), with zero-point terms added and the lowest of our mechanisms for each, r²SCAN+rVV10 was off by 0.33 eV on average (98% of their mean size), and too low in each. On the same structures the error was 0.26 eV (77%) in HSE06-D3(BJ), 0.21 eV (62%) in rev-vdW-DF2, 0.19 eV (57%) in RPBE. An apparent activation energy of sticking is only a rough measure of the saddle's energy from the gas. RPBE has no dispersion term, so can put a state that dispersion binds, as it does a large adsorbed molecule, far too high. The methods' agreement is therefore also counted without it."], "members": [{"member": "(000-1)-2×2 with metal adatoms, at an adatom and the nearest rest atom (bare In and bare N)", "note": "A path with no barrier was found."}, {"member": "(0001)-2×2 with metal adatoms, at an adatom and the nearest rest atom (bare In and bare In)", "note": "Its own record lists a doubt. One of its states has partly filled levels, and so no true spin state.", "r²SCAN+rVV10": 0.17, "HSE06-D3(BJ)": 0.1, "rev-vdW-DF2": 0.22, "RPBE": 0.82}, {"member": "(10-10), at two bonded surface atoms (bare In and bare N)", "note": "Its own record lists a doubt. Its barrier is out of a deeper well, in which a bond has already changed.", "r²SCAN+rVV10": -0.29, "HSE06-D3(BJ)": -0.37, "rev-vdW-DF2": -0.2, "RPBE": 0.33}, {"member": "(11-20), at two bonded surface atoms (bare In and bare N)", "note": "Its reaction energy is for the product in which GeH₃ goes to the In atom and H to the N atom, and its other values are for a path on which GeH₃ goes to the N atom and H to the In atom.", "r²SCAN+rVV10": 0.08, "HSE06-D3(BJ)": -0.03, "rev-vdW-DF2": 0.26, "RPBE": 0.85, "ωB97M-V": 0.16}], "agreement": {"margin": 0.03, "all methods but RPBE": {"on_each_member's_sign": {"agree": 2, "disagree": 0, "too_close_to_tell": 1}, "on_each_pair's_order": {"agree": 2, "disagree": 1}}, "all methods": {"on_each_member's_sign": {"agree": 1, "disagree": 1, "too_close_to_tell": 1}, "on_each_pair's_order": {"agree": 2, "disagree": 1}}, "HSE06-D3(BJ) against r²SCAN+rVV10": {"on_each_member's_sign": {"agree": 2, "disagree": 0, "too_close_to_tell": 1}, "on_each_pair's_order": {"agree": 3, "disagree": 0}, "mean_difference": -0.0867, "mean_absolute_difference_as_percent_of_the_mean_size": 48.1, "mean_absolute_difference_in_changes_between_members_as_percent_of_their_mean_size": 8.7}, "rev-vdW-DF2 against r²SCAN+rVV10": {"on_each_member's_sign": {"agree": 3, "disagree": 0}, "on_each_pair's_order": {"agree": 2, "disagree": 1}, "mean_difference": 0.107, "mean_absolute_difference_as_percent_of_the_mean_size": 59.3, "mean_absolute_difference_in_changes_between_members_as_percent_of_their_mean_size": 28.3}, "RPBE against r²SCAN+rVV10": {"on_each_member's_sign": {"agree": 2, "disagree": 1}, "on_each_pair's_order": {"agree": 2, "disagree": 0, "too_close_to_tell": 1}, "mean_difference": 0.68, "mean_absolute_difference_as_percent_of_the_mean_size": 377.8, "mean_absolute_difference_in_changes_between_members_as_percent_of_their_mean_size": 32.6}}}, {"quantity": "the adsorption energy, in eV", "methods_and_checks": ["Plane-wave PAW DFT on slabs in the DFT code, with no zero-point terms. A learned potential proposed the structures, r²SCAN+rVV10 converged them, and any other method is a single point on those. This sort of step missed our check against measurements. Against 3 measured activation energies of hydrides' and HCl's sticking on Si(001) and Ge(001), with zero-point terms added and the lowest of our mechanisms for each, r²SCAN+rVV10 was off by 0.33 eV on average (98% of their mean size), and too low in each. On the same structures the error was 0.26 eV (77%) in HSE06-D3(BJ), 0.21 eV (62%) in rev-vdW-DF2, 0.19 eV (57%) in RPBE. An apparent activation energy of sticking is only a rough measure of the saddle's energy from the gas. RPBE has no dispersion term, so can put a state that dispersion binds, as it does a large adsorbed molecule, far too high. The methods' agreement is therefore also counted without it."], "members": [{"member": "(000-1)-2×2 with metal adatoms, at an adatom and the nearest rest atom (bare In and bare N)", "r²SCAN+rVV10": -0.39, "HSE06-D3(BJ)": -0.54, "rev-vdW-DF2": -0.28, "RPBE": 0.13}, {"member": "(0001)-2×2 with metal adatoms, at an adatom and the nearest rest atom (bare In and bare In)", "note": "Its own record lists a doubt. One of its states has partly filled levels, and so no true spin state.", "r²SCAN+rVV10": -0.44, "HSE06-D3(BJ)": -0.56, "rev-vdW-DF2": -0.33, "RPBE": 0.09}, {"member": "(10-10), at two bonded surface atoms (bare In and bare N)", "note": "Its own record lists a doubt. Its barrier is out of a deeper well, in which a bond has already changed.", "r²SCAN+rVV10": -0.44, "HSE06-D3(BJ)": -0.51, "rev-vdW-DF2": -0.34, "RPBE": 0.11}, {"member": "(11-20), at two bonded surface atoms (bare In and bare N)", "note": "Its reaction energy is for the product in which GeH₃ goes to the In atom and H to the N atom, and its other values are for a path on which GeH₃ goes to the N atom and H to the In atom.", "r²SCAN+rVV10": -0.52, "HSE06-D3(BJ)": -0.6, "rev-vdW-DF2": -0.39, "RPBE": 0.14, "ωB97M-V": -0.54}], "agreement": {"margin": 0.03, "all methods but RPBE": {"on_each_member's_sign": {"agree": 4, "disagree": 0}, "on_each_pair's_order": {"agree": 3, "disagree": 0, "too_close_to_tell": 3}}, "all methods": {"on_each_member's_sign": {"agree": 0, "disagree": 4}, "on_each_pair's_order": {"agree": 0, "disagree": 1, "too_close_to_tell": 5}}, "HSE06-D3(BJ) against r²SCAN+rVV10": {"on_each_member's_sign": {"agree": 4, "disagree": 0}, "on_each_pair's_order": {"agree": 3, "disagree": 0, "too_close_to_tell": 3}, "mean_difference": -0.105, "mean_absolute_difference_as_percent_of_the_mean_size": 23.5, "mean_absolute_difference_in_changes_between_members_as_percent_of_their_mean_size": 71.8}, "rev-vdW-DF2 against r²SCAN+rVV10": {"on_each_member's_sign": {"agree": 4, "disagree": 0}, "on_each_pair's_order": {"agree": 5, "disagree": 0, "too_close_to_tell": 1}, "mean_difference": 0.112, "mean_absolute_difference_as_percent_of_the_mean_size": 25.1, "mean_absolute_difference_in_changes_between_members_as_percent_of_their_mean_size": 23.1}, "RPBE against r²SCAN+rVV10": {"on_each_member's_sign": {"agree": 0, "disagree": 4}, "on_each_pair's_order": {"agree": 1, "disagree": 1, "too_close_to_tell": 4}, "mean_difference": 0.565, "mean_absolute_difference_as_percent_of_the_mean_size": 126.3, "mean_absolute_difference_in_changes_between_members_as_percent_of_their_mean_size": 112.8}}}, {"quantity": "the reaction energy, in eV", "methods_and_checks": ["Plane-wave PAW DFT on slabs in the DFT code, with no zero-point terms. A learned potential proposed the structures, r²SCAN+rVV10 converged them, and any other method is a single point on those. This sort of step missed our check against measurements. Against 3 measured activation energies of hydrides' and HCl's sticking on Si(001) and Ge(001), with zero-point terms added and the lowest of our mechanisms for each, r²SCAN+rVV10 was off by 0.33 eV on average (98% of their mean size), and too low in each. On the same structures the error was 0.26 eV (77%) in HSE06-D3(BJ), 0.21 eV (62%) in rev-vdW-DF2, 0.19 eV (57%) in RPBE. An apparent activation energy of sticking is only a rough measure of the saddle's energy from the gas. RPBE has no dispersion term, so can put a state that dispersion binds, as it does a large adsorbed molecule, far too high. The methods' agreement is therefore also counted without it."], "members": [{"member": "(000-1)-2×2 with metal adatoms, at an adatom and the nearest rest atom (bare In and bare N)", "r²SCAN+rVV10": -3.21, "HSE06-D3(BJ)": -3.56, "rev-vdW-DF2": -2.93, "RPBE": -2.76}, {"member": "(0001)-2×2 with metal adatoms, at an adatom and the nearest rest atom (bare In and bare In)", "note": "Its own record lists a doubt. One of its states has partly filled levels, and so no true spin state.", "HSE06-D3(BJ)": -1.55, "rev-vdW-DF2": -1.14, "RPBE": -0.62}, {"member": "(10-10), at two bonded surface atoms (bare In and bare N)", "note": "Its own record lists a doubt. Its barrier is out of a deeper well, in which a bond has already changed.", "r²SCAN+rVV10": -2.57, "HSE06-D3(BJ)": -2.79, "rev-vdW-DF2": -2.37, "RPBE": -2.0}, {"member": "(11-20), at two bonded surface atoms (bare In and bare N)", "note": "Its reaction energy is for the product in which GeH₃ goes to the In atom and H to the N atom, and its other values are for a path on which GeH₃ goes to the N atom and H to the In atom.", "r²SCAN+rVV10": -2.13, "HSE06-D3(BJ)": -2.33, "rev-vdW-DF2": -1.92, "ωB97M-V": -2.27}]}]}